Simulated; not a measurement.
{"formula": "HfCo3B2", "space_group": "P6/mmm", "property": "plasma frequency and Fermi velocity", "method": {"name": "r²SCAN", "program": "The DFT code and BoltzTraP2 26.3.1", "known_error": "In our tests on 28 metals, its plasma frequencies missed the measured ones by 13% in the median and were mostly too high, most of all in the magnets Fe and FeSn, at 1.7 and 2.6 times the measured."}, "notes": ["BoltzTraP2 interpolated the bands from 1650 irreducible k-points. The sums over the Fermi surface are at 300 K, without spin–orbit coupling. The plasma frequency is Drude's, unscreened. All electrons are taken to have one mean free path λ, which isn't calculated. Correlations that make electrons heavier are left out.", "The remaining notes are on the crystal's structure and ground state.", "A real form can lie above another if it is made at high pressure or temperature. DFT can also misrank two forms, as r²SCAN puts rutile above anatase, and hcp Co above bcc.", "r²SCAN puts the magnetic metals Cr, Fe and Co too low in energy beside many of their compounds, so one that has been made can seem unstable, most of all where that element is among its competing phases."], "caution": "The crystal's structure or ground state is in some doubt; see the notes after the results.", "values": {"plasma_frequency_eV": 4.54, "rms_fermi_velocity_1e5_m_per_s": 4.73, "resistivity_times_mean_free_path_1e-16_ohm_m2": 12.1, "lowest_plasma_frequency_eV": 2.91, "highest_plasma_frequency_eV": 6.71, "resistivity_times_mean_free_path_along_best_axis_1e-16_ohm_m2": 6.07, "resistivity_times_mean_free_path_along_worst_axis_1e-16_ohm_m2": 23.8}, "structure": {"cell": {"a": 4.791, "c": 3.025}, "sites": [["Hf", "1a", 0, 0, 0], ["Co", "3g", 0.5, 0, 0.5], ["B", "2c", "1/3", "2/3", 0]], "relaxed_in": "r²SCAN", "starting_structure": "a measured one from the Crystallography Open Database"}, "ground_state": {"method": "r²SCAN", "program": "dft", "energy_above_hull_meV_per_atom": 47, "magnetic_order": "none"}, "notes_on_the_results": {"notes": ["The plasma frequency is 2.91 eV in the ab plane and 6.71 along c, with a root mean square of 4.54.", "The resistivity times λ is 23.8 × 10⁻¹⁶ Ω m² in the ab plane and 6.07 along c, with a harmonic mean of 12.1.", "The remaining notes are on the crystal's structure and ground state.", "Another structure of this formula, one from the Materials Project in space group R-3m, lies 15 meV per atom below the crystal."]}, "run_times": {"this_property": ["r²SCAN single point with band energies, 5 runs (6 atoms, 832 k-points): from 10 s (bands at 112 k-points) to 13 s (bands at 320 k-points) on 4 vCPUs (AMD EPYC), summing to 55 s.", "r²SCAN single point with band energies, 2 runs (6 atoms, 832 k-points): 8 s (bands at 640 k-points) and 11 s (bands at 1,650 k-points) on 16 vCPUs (AMD EPYC).", "BoltzTraP2, band interpolation and Boltzmann transport, 4 runs (6 atoms, 4 bands): from 5 s (112 irreducible k-points) to 28 s (1,650 irreducible k-points) on 4 vCPUs (AMD EPYC), summing to 51 s.", "Together these used 12 vCPU-minutes."]}}